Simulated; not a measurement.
{"material": "amorphous Sb₄₁Se₅₉", "family": "infrared chalcogenide glasses", "design": {"base": "Sb", "second": "Se", "second_percent": 59, "third": null, "third_percent": 0, "fourth": null, "fourth_percent": 0}, "nominal_atomic_percent": {"Sb": 41.0, "Se": 59.0}, "method": "A learned potential (a NEP) cooled 6 melts of about 100 atoms (starting temperature 1200 K) at 0.7 to 2.1 K/ps, under 0.3 GPa, and another, PET-MAD, annealed them. r²SCAN+rVV10 then relaxed each glass's atoms and volume at 0 K. The melts were cooled under a load, which was chosen to bring six trial glasses near their measured densities. So fast a quench leaves more disorder than a real glass has, and the composition may really crystallise or unmix. VASP then calculated the cells in r²SCAN+rVV10 at one k-point, without spin. A cell counts as relaxed if no force is over 0.15 eV/Å. A learned potential proposes how the ions follow a strain or a field, and directions in which it slides are pinned. That can leave one cell's modulus a fifth too high. The moduli are Voigt's averages, an upper bound. Neighbours are counted within 0.4 Å of the sum of their covalent radii but not across four-membered rings, and their means are over the atoms. The mean bond length averages each kind of bond's median. The formation energy is from the elements' crystals and molecules, whose runs had their own cutoff and k-meshes, with no correction. The electrons' responses are plain r²SCAN's. The spectrum is of independent electrons on a finer mesh, with the empty bands raised by HSE06's shift. Tauc's line is fitted where α is 100,000 to 400,000 per cm. The index is at 1550 nm, from that spectrum alone. The index leaves out the defects' absorption, below the Tauc gap or under 0.25 eV in r²SCAN. A nearly gapless cell's index can be a fifth from the others'.", "check_against_measurements": {"summary": "Against measurements on chalcogenide films and glasses, this method's mean error, and its root-mean-square error in a change, were: density 3% low and 4% (32 cases, and 1 with no value); Young's modulus 14% low and 20% (32 cases); index 7% high and 11% (18 cases); dielectric constant κ 4% high and 24% (8 cases, and 2 with no value); Tauc gap 22% low and 29% (27 cases). Over amorphous materials of all sorts, they were 1% high and 2% for 50 bond lengths, and 1% high and 13% for 53 coordination numbers. Between like materials the Tauc gap did no better than predicting no change. There were too few cases to judge dielectric constant κ. No formation energy or thermal conductivity was compared.", "properties": {"density": {"bar": "met", "least_change_taken_as_resolved": "10%"}, "Young's modulus": {"bar": "missed, with an error in a change of 20%, against a bar of 13% and 44% for predicting no change", "least_change_taken_as_resolved": "22%"}, "refractive index": {"bar": "missed, with an error in a change of 11%, against a bar of 3.5% and 22% for predicting no change", "least_change_taken_as_resolved": "13%"}, "mean bond length": {"bar": "missed, with an error in a change of 2.7% among films, against a bar of 2% and 22% for predicting no change", "least_change_taken_as_resolved": "4%"}, "mean coordination number": {"bar": "missed, with an error in a change of 13% (15% among films), against a bar of 10% and 69% for predicting no change", "least_change_taken_as_resolved": "17%"}}, "failed": {"Tauc gap, between like materials": "an error in a change of 29%, against a bar of 9% and 24% for predicting no change"}}, "remarks": ["Tauc's line is fitted to the cells' mean r²SCAN spectrum of independent electrons, raised by that much, where α is 100,000 to 400,000 cm⁻¹."], "caution": "Some of these results are doubtful; see the notes after them.", "density_g_per_cm3": {"mean": 5.229, "standard_error": 0.042, "cells": 5}, "youngs_modulus_gpa": {"mean": 19.857, "standard_error": 1.327, "cells": 4}, "refractive_index": {"mean": 3.351, "standard_error": 0.096, "cells": 3}, "static_dielectric_constant": {"mean": 28.809, "standard_error": 1.614, "cells": 3}, "tauc_gap_ev": {"mean": 1.351, "standard_error": 0.057, "cells": 3}, "mean_coordination": {"mean": 2.51, "standard_error": 0.03, "cells": 5}, "mean_bond_length_angstrom": {"mean": 2.648, "standard_error": 0.006, "cells": 5}, "formation_energy_ev_per_atom": {"mean": -0.189, "standard_error": 0.003, "cells": 5}, "reuss_lower_bound_on_youngs_modulus_gpa": 16.934, "neighbours": {"Sb": {"Sb": {"number": 0.118, "median_distance_angstrom": 2.964}, "Se": {"number": 3.005, "median_distance_angstrom": 2.642}}, "Se": {"Sb": {"number": 2.085, "median_distance_angstrom": 2.642}}}, "spectrum": {"note": "Near and below the gap it includes the defect states that so fast a quench leaves.", "photon_energy_ev": [0.4, 0.9, 1.4, 1.9, 2.4, 2.9, 3.4, 3.9, 4.4], "epsilon_2": [0.0, 0.0, 0.537, 4.14, 9.689, 13.475, 15.028, 14.546, 12.646]}, "notes_on_the_results": {"remarks": ["1 of the 6 melts showed Bragg peaks at first, and ended amorphous only when cooled again, faster.", "1 of the 6 melts ended with crystallites or stacked layers, and is left out.", "Cell 6 gave no elastic constants. They came out unstable, which this method's noise can cause.", "HSE06's highest filled and lowest empty levels at Γ, which may be a defect's, lie 1.31, 1.52, 1.28 eV apart in the cells. It puts the six levels on each side of the gap 0.38 eV further apart, on average, than r²SCAN does.", "The cells' own indices are 3.537, 3.260, 3.249, and those cells' mean density is 5.225 g/cm³."]}, "run_times": ["melt and quench on a learned NEP in LAMMPS, and an anneal on PET-MAD-S 1.6, 6 runs (98 to 102 atoms): 839 to 1,061 s each on 4 vCPUs (AMD EPYC).", "r²SCAN+rVV10 relaxation in VASP, 5 runs (98 to 102 atoms): 662 to 2,339 s each on 16 vCPUs (AMD EPYC).", "r²SCAN response to a field in VASP, 3 runs (98 to 102 atoms): 896 to 1,610 s each on 16 vCPUs (AMD EPYC, Intel Xeon).", "r²SCAN+rVV10 force constants in VASP, 3 runs (98 to 102 atoms): 415 to 604 s each on 16 vCPUs (AMD EPYC).", "r²SCAN+rVV10 elastic constants in VASP, 4 runs (98 to 102 atoms): 655 to 1,092 s each on 16 vCPUs (AMD EPYC, Intel Xeon).", "HSE06 levels in VASP, 3 runs (98 to 102 atoms): 147 to 196 s each on 16 vCPUs (AMD EPYC, Intel Xeon).", "r²SCAN optical spectrum in VASP, 3 runs (98 to 102 atoms): 347 to 614 s each on 16 vCPUs (AMD EPYC, Intel Xeon).", "r²SCAN+rVV10 elastic constants in VASP, with no result: 1,544 s on 16 vCPUs (AMD EPYC)."]}